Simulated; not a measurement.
{"formula": "La3RuI3", "space_group": "P2_1/m", "property": "relaxed structure and formation energy", "method": {"name": "r²SCAN+rVV10", "program": "our DFT code", "known_error": "On compounds with a large volume per atom in our tests, it missed measured formation enthalpies by 0.06 eV per atom and volumes by 1.7% on average. Its competing phases and elements may have used any of our builds. Put on one zero, their energies agreed within 0.13 meV per atom in nine of ten, but about one magnetic run in fifty ended in another state."}, "notes": ["A learned potential took the relaxation's first steps, and DFT finished it. No distortion of lower symmetry was looked for, except any that an order of spins or orbitals brings, so the crystal may be unstable against one.", "The values with spin–orbit coupling rest on a further run, with no atom moved. All the others leave it out. In our tests on six compounds, our DFT code and VASP differed by 0.01 eV per atom on average in the coupling's effect on the formation energy.", "The hull is built from a list of measured and predicted phases of these elements, in the same method. Most of those were relaxed by a learned potential and then loosely by DFT, which in a few left the potential's cell as it was.", "In our tests the cohesive energies of 22 transition metals missed by 0.4 eV per atom on average, and a compound carries its elements' errors in proportion.", "A label such as La1 counts that element's sites, in the structure's order.", "The formation energy is relative to double hcp La, hcp Ru and solid I₂."], "caution": "Some of these results are doubtful; see the notes after them.", "structure": {"cell": {"a": 9.445, "b": 4.363, "c": 12.378, "beta": 93.4}, "sites": [["La", "2e", 0.0977, 0.25, 0.396], ["La", "2e", 0.1185, 0.25, 0.8334], ["La", "2e", 0.6792, 0.25, 0.3762], ["Ru", "2e", 0.1164, 0.25, 0.6336], ["I", "2e", 0.1376, 0.25, 0.12], ["I", "2e", 0.6091, 0.25, 0.6385], ["I", "2e", 0.6257, 0.25, 0.114]], "relaxed_in": "r²SCAN+rVV10", "before_relaxation": {"source": "a measured one from the Crystallography Open Database", "space_group": "P2_1/m", "cell": {"a": 9.343, "b": 4.347, "c": 12.496, "beta": 93.42}, "sites": [["La", "2e", 0.0977, 0.25, 0.3915], ["La", "2e", 0.1206, 0.25, 0.8372], ["La", "2e", 0.6814, 0.25, 0.3773], ["Ru", "2e", 0.1144, 0.25, 0.6262], ["I", "2e", 0.1377, 0.25, 0.1182], ["I", "2e", 0.6086, 0.25, 0.6374], ["I", "2e", 0.6226, 0.25, 0.1167]]}}, "values": {"formation_energy_eV_per_atom": -1.273, "energy_above_hull_meV_per_atom": 0, "cohesive_energy_eV_per_atom": 4.66, "band_gap_eV": 0.0, "states_at_fermi_level_per_eV_per_atom": 0.15, "unenhanced_sommerfeld_coefficient_mJ_per_K2_per_mol_of_atoms": 0.35, "density_g_per_cm3": 5.86, "volume_Å3_per_atom": 36.37, "magnetic_order": "none", "formation_energy_with_spin_orbit_eV_per_atom": -1.261, "band_gap_with_spin_orbit_eV": 0.0, "states_at_fermi_level_with_spin_orbit_per_eV_per_atom": 0.15, "dimensions_of_bonding": 3, "is_polar": false, "nearest_neighbours_Å": {"La–Ru": 2.47, "La–I": 3.25}, "neighbours": {"La1": "3 Ru (1 at 2.94 and 2 at 2.98 Å), 3 I (1 at 3.46 and 2 at 3.57 Å) and 7 La at 3.92 to 4.06 Å", "La2": "1 Ru at 2.47 Å, 5 I (2 at 3.29, 2 at 3.33 and 1 at 3.54 Å) and 4 La (2 at 3.97 and 2 at 4.04 Å)", "La3": "2 Ru at 2.92 Å (97° apart), 4 I (1 at 3.25, 1 at 3.35 and 2 at 3.49 Å) and 5 La (1 at 3.95, 2 at 3.97 and 2 at 4.06 Å)", "Ru": "6 La (1 at 2.47 and 5 at 2.92 to 2.98 Å) [octahedron, uneven bonds, angles 83 to 97°]", "I1": "4 La (2 at 3.33, 1 at 3.46 and 1 at 3.54 Å)", "I2": "5 La (1 at 3.35, 2 at 3.49 and 2 at 3.57 Å)", "I3": "3 La (1 at 3.25 and 2 at 3.29 Å)"}, "lowest_mixture_of_other_formulas": [{"formula": "La4RuI5", "space_group": "C2/m", "share_of_atoms": 0.714, "formation_energy_eV_per_atom": -1.377, "structure_is_by_analogy": true}, {"formula": "La2RuI", "space_group": "R-3m", "share_of_atoms": 0.286, "formation_energy_eV_per_atom": -0.863, "structure_is_from": "OQMD"}], "energy_above_that_mixture_meV_per_atom": -43}, "measured": ["Measured at an unlisted temperature: a = 9.343 Å, b = 4.347 Å, c = 12.496 Å and β = 93.42° (Köckerling and Martin, Inorganic Chemistry, 2000; COD 4319190). The relaxed volume is 0.5% larger. In the measured cell, the relaxed fractional coordinates put every atom within 0.10 Å of its measured place. One La atom's nearest Ru in the measured crystal lies at 2.63 Å, and in the relaxed one those two lie 2.47 Å apart. Either the calculation or the measurement may be at fault, since published coordinates are often much less sure than the cell.", "Measured: volume 36.19 Å³/atom (293 K, diffraction)."], "notes_on_the_results": {"notes": ["The states at the Fermi level are averaged over about 0.1 eV. Its bands overlap so little that this average may be what gives it most of them, so they and the Sommerfeld coefficient are only rough.", "Through its 3 I, La1 shares an edge with 1 La, and corners with 9 La (La–I–La 72 to 171°). Through its 5 I, La2 shares edges with 4 La, and corners with 5 La (La–I–La 73 to 171°). Through its 4 I, La3 shares edges with 3 La, and corners with 8 La (La–I–La 72 to 170°). That count leaves out Ru.", "Learned potentials relaxed some other structures of this formula and put them higher, and DFT didn't calculate them, so one may still be lower. The nearest is in space group I4_132, and is estimated to lie about 15 meV per atom higher.", "The relaxed crystal is itself among the listed phases, one from the Materials Project, and the Materials Project or the COD lists a sample in its space group.", "No moments survive from a start with parallel spins.", "Any gap is under 0.05 eV, as the valence and conduction bands touch or nearly do.", "With spin–orbit coupling any gap is at most 0.05 eV.", "Its bands, in r²SCAN+rVV10, touch or overlap only slightly, and that functional can close a real gap."]}, "run_times": {"relaxation_and_ground_state": ["Our DFT code, r²SCAN+rVV10 single point, 2 runs (14 atoms): 17 s (30 k-points, light settings) and 48 s (20 k-points, spin-polarised) on 4 vCPUs (AMD EPYC).", "Our DFT code, r²SCAN+rVV10 single point, 2 runs (14 atoms): 11 s (30 k-points, spin-polarised, light settings) and 19 s (96 k-points) on 16 vCPUs (AMD EPYC).", "Our DFT code, r²SCAN+rVV10 relaxation, 3 runs (14 atoms): from 20 s (72 k-points, 2 steps) to 56 s (48 k-points, 6 steps) on 16 vCPUs, summing to 1.8 min.", "Our DFT code, r²SCAN+rVV10 single point with band energies, 3 runs (14 atoms, 48 k-points): from 14 s (bands at 15 k-points) to 34 s (bands at 95 k-points) on 16 vCPUs (AMD EPYC), summing to 63 s.", "Our DFT code, r²SCAN+rVV10 single point with density of states (14 atoms, 48 k-points, 384-point k-mesh for the density of states): 70 s on 16 vCPUs (Intel Xeon).", "Our DFT code, r²SCAN+rVV10+SOC single point with density of states (14 atoms, 48 k-points, 384-point k-mesh for the density of states): 14 min on 16 vCPUs (AMD EPYC).", "Our DFT code, r²SCAN+rVV10+SOC single point with band energies (14 atoms, 48 k-points, bands at 15 k-points): 53 s on 16 vCPUs (AMD EPYC).", "Together these used 5.3 vCPU-hours."]}}